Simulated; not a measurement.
{"formula": "Hf2Ni2GaSb", "space_group": "I-42d", "property": "quasiparticle band gap", "method": {"name": "G₀W₀ from r²SCAN with the DFT code's correction for the incomplete basis, without phonons or spin–orbit coupling, but for the values that name the coupling", "program": "The DFT code, with the basis correction from", "known_error": "In our tests on 9 compounds of Fe, Co or Ni, G₀W₀ from r²SCAN with the basis correction and the self-energy's diagonal alone missed 9 measured band gaps by 0.3 eV on average (by 35% in the median) and by 0.4 at worst, and was too wide in 8 and too narrow in 1. Spin–orbit coupling was included in 7 of those tests."}, "notes": ["If the gap lies between d levels of Ni, it is among the least sure in GW, and can change by over 0.5 eV with the functional that GW starts from.", "For the gap with spin–orbit coupling, each band edge is moved as the coupling moves it in r²SCAN.", "Coordinates of k are in the reciprocal axes of the conventional cell."], "caution": "Some of these results are doubtful; see the notes after them.", "structure": {"cell": {"a": 5.967, "c": 11.905}, "sites": [["Hf", "8c", 0, 0, 0.2423], ["Ni", "8d", 0.2506, 0.25, 0.125], ["Ga", "4a", 0, 0, 0], ["Sb", "4b", 0, 0, 0.5]], "relaxed_in": "r²SCAN", "starting_structure": "a calculated one from the Open Quantum Materials Database"}, "values": {"band_gap_eV": 0.68, "gap_type": "direct, or nearly so", "valence_top_at": "Γ", "conduction_bottom_at": "Γ", "least_direct_gap_eV": 0.68, "numerical_error_eV": 0.25, "quasiparticle_weight_at_valence_top": 0.77, "quasiparticle_weight_at_conduction_bottom": 0.73, "gap_between_the_same_states_in_r²SCAN_eV": 0.58, "gap_between_the_same_states_with_bare_exchange_eV": 2.2, "band_gap_with_spin_orbit_eV": 0.62, "least_direct_gap_with_spin_orbit_eV": 0.62}, "ground_state": {"method": "r²SCAN", "program": "dft", "energy_above_hull_meV_per_atom": 0, "band_gap_eV": 0.58, "band_gap_with_spin_orbit_eV": 0.51, "magnetic_order": "none"}, "notes_on_the_results": {"notes": ["Other k-points, in another valley or along a flat band, lie so near an edge in energy that whether the gap is direct is too close to tell. Taken at face value, the valence band is 0.04 eV lower at a point near k = (0.2, 0.2, 0) than at Γ.", "On 64 k-points, with the screening and the empty bands cut off at 100 eV, G₀W₀'s gap is an unconverged 1.07 eV between the final edge states. Extrapolating the mesh, from 32 and 64 points, changes that by 0.00 eV. The DFT code's own correction for the incomplete basis, taken from two further runs on that finer mesh, one without it and one with it and with the program's own choice of bands and screening cutoff, changes it by −0.39 eV. The numerical error is about ±0.25 eV, mostly from the basis. The basis's share of that error isn't measured for this crystal, but is taken as 40% of the correction, and at least 0.25 eV.", "The compact d levels of Ni converge very slowly with the basis in GW, so where they form a band edge, the gap rests on the DFT code's correction for that basis, and may be off by a few tenths of an eV.", "As is usual, this G₀W₀ takes only the self-energy's diagonal, and linearises the quasiparticle equation. The weights Z are from the runs without the basis correction.", "The DFT code gives the quasiparticle levels and their correction for the basis, and our own scripts extrapolate them in k-points and interpolate them onto a denser mesh of k-points."]}, "run_times": {"this_property": ["G₀W₀@r²SCAN quasiparticle energies with their ground state, 2 runs (12 atoms, 597 bands, 100 eV screening cutoff): 15 s (32 k-points) and 2.0 min (4×4×4 k-mesh) on 16 vCPUs.", "r²SCAN single point with band energies (12 atoms, 147 k-points, bands at 10 k-points): 23 s on 4 vCPUs (Intel Xeon).", "G₀W₀@r²SCAN quasiparticle energies without the basis correction, with their ground state (12 atoms, 4×4×4 k-mesh, 597 bands, 100 eV screening cutoff): 5.0 min on 16 vCPUs (Intel Xeon).", "G₀W₀@r²SCAN quasiparticle energies with the basis correction, with their ground state (12 atoms, 4×4×4 k-mesh, 434 bands, 100 eV screening cutoff): 6.5 min on 16 vCPUs (Intel Xeon).", "r²SCAN+SOC single point with band energies (12 atoms, 75 k-points, with a search for the band edges over many further k-points): 15 s on 16 vCPUs (AMD EPYC).", "Together these used 3.8 vCPU-hours."]}}